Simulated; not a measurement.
{"formula": "TmTl", "space_group": "Pm-3m", "property": "surface energy and work function", "of": {"face": "(1 1 0)", "termination": "TmTl, with TmTl at 2.64 Å beneath it as cut"}, "method": {"name": "r²SCAN on a slab", "program": "our DFT code", "known_error": "In our r²SCAN tests, work functions were 0.2 eV too low on average and up to 0.7 (37 faces of 16 crystals), and five elements' mean surface energies within 21% of measurement; compounds' are untested."}, "notes": ["The surface stress is rough: in our test on one face of a metal, it went from 0.8 to 1.9 N/m with the mesh and the thickness.", "The cut breaks 20.4 Tm–Tl (3.23 Å), 10.2 Tl–Tl (3.73 Å) and 10.2 Tm–Tm (3.73 Å) bonds per nm², for the two new faces together.", "The slab is bare and stoichiometric. A learned potential (PET-OMat) chose its cut and starting positions, from which r²SCAN relaxed it. A reconstruction may have been missed, and no other thickness was tried.", "The values leave out spin–orbit coupling.", "The remaining notes are on the crystal's structure and ground state.", "A real form can lie above another if it is made at high pressure or temperature. DFT can also misrank two forms, as r²SCAN puts rutile above anatase, and hcp Co above bcc.", "Tm is calculated as trivalent, with its 4f electrons held in the core, so their moment and levels are left out. Its PAW file is pslibrary's, regenerated with an added f projector that was set by agreement with VASP.", "The ground state's values with spin–orbit coupling are our DFT code's without it, plus the changes that VASP finds in r²SCAN, since our DFT code can't add it with our PAW files that hold 4f electrons in the core."], "structure": {"cell": {"a": 3.728}, "sites": [["Tm", "1a", 0, 0, 0], ["Tl", "1b", 0.5, 0.5, 0.5]], "relaxed_in": "r²SCAN", "starting_structure": "a measured one from the Crystallography Open Database", "slab": {"atoms": 12, "thickness_A": 15.8, "surface_cell": {"a": 3.73, "b": 5.27, "gamma": 90.0}}}, "values": {"surface_energy_J_per_m2": 0.82, "work_function_eV": 3.81, "tensile_surface_stress_averaged_over_directions_N_per_m": 1.8, "outer_atoms_move_out_from_slab_middle_A": {"Tm": -0.01, "Tl": 0.19}}, "ground_state": {"method": "r²SCAN", "program": "our DFT code", "energy_above_hull_meV_per_atom": 23, "magnetic_order_without_4f_moments": "none"}, "notes_on_the_results": {"notes": ["The remaining notes are on the crystal's structure and ground state.", "The crystal lies 23 meV per atom above another structure of this formula, one built by analogy with a form of TmGa, in space group Cmcm."]}, "run_times": {"this_property": ["The learned potential PET-OMat, first guess at the structure, which DFT may not use (2 atoms): 7 s on 4 vCPUs (Intel Xeon).", "The learned potential PET-OMat, screening and relaxations of candidate slabs, 3 runs (at most 112 atoms): from 16 s (1 face) to 37 s (7 faces) on 16 vCPUs, summing to 77 s.", "Our DFT code, r²SCAN relaxation in a fixed cell, 4 runs (cell with vacuum): from 16 s (12 atoms, 70 k-points, 4 steps) to 53 s (28 atoms, 28 k-points, 5 steps) on 16 vCPUs (AMD EPYC), summing to 1.8 min.", "Our DFT code, r²SCAN relaxation in a fixed cell (8 atoms, 100 k-points, cell with vacuum, 4 steps): 32 s on 4 vCPUs (AMD EPYC).", "Our DFT code, r²SCAN single point, 3 runs (cell with vacuum): from 24 s (12 atoms, 165 k-points) to 43 s (28 atoms, 66 k-points) on 16 vCPUs (AMD EPYC), summing to 97 s.", "Our DFT code, r²SCAN single point, 7 runs: from 13 s (2 atoms, 4,050 k-points) to 70 s (4 atoms, 2,046 k-points) on 4 vCPUs (AMD EPYC), summing to 4.1 min.", "Together these used 95 vCPU-minutes.", "These runs were for 5 cuts of its faces together."]}}